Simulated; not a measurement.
{"formula": "Ti4PdZn3", "space_group": "Pmma", "property": "relaxed structure and formation energy", "method": {"name": "r²SCAN", "program": "dft", "known_error": "On alloys and other crystals with few anions or none in our tests, it missed measured formation enthalpies by 0.05 eV per atom and volumes by 1.5% on average. Its competing phases and elements may have used any of our builds. Put on one zero, their energies agreed within 0.13 meV per atom in nine of ten, but about one magnetic run in fifty ended in another state."}, "notes": ["A learned potential took the relaxation's first steps, and DFT finished it. No distortion of lower symmetry was looked for, except any that an order of spins or orbitals brings, so the crystal may be unstable against one.", "The hull is built from a list of measured and predicted phases of these elements, in the same method. Most of those were relaxed by a learned potential and then loosely by DFT, which in a few left the potential's cell as it was.", "In our tests the cohesive energies of 22 transition metals missed by 0.4 eV per atom on average, and a compound carries its elements' errors in proportion.", "The states at the Fermi level are averaged over about 0.1 eV.", "A label such as Ti1 counts that element's sites, in the structure's order.", "The formation energy is relative to ω-Ti (lower in r²SCAN than its usual form), fcc Pd (ferromagnetic in r²SCAN, unlike the real metal; the moments lower that metal by about 10 meV per Pd atom) and hcp Zn.", "Our list of phases has no other structure of this formula, so none was compared.", "r²SCAN can give a metal moments that are too large, or that the real one lacks, and can choose the wrong order."], "structure": {"cell": {"a": 9.048, "b": 5.697, "c": 4.794}, "sites": [["Ti", "4g", 0, 0.2512, 0], ["Ti", "4k", 0.25, 0.2516, 0.3437], ["Pd", "2c", 0, 0, 0.5], ["Zn", "2d", 0, 0.5, 0.5], ["Zn", "2e", 0.25, 0, 0.8353], ["Zn", "2f", 0.25, 0.5, 0.8406]], "relaxed_in": "r²SCAN", "before_relaxation": {"source": "a calculated one from the Alexandria database", "space_group": "Pmma", "cell": {"a": 9.111, "b": 5.725, "c": 4.811}, "sites": [["Ti", "4g", 0, 0.2515, 0], ["Ti", "4k", 0.25, 0.2517, 0.347], ["Pd", "2c", 0, 0, 0.5], ["Zn", "2d", 0, 0.5, 0.5], ["Zn", "2e", 0.25, 0, 0.8405], ["Zn", "2f", 0.25, 0.5, 0.8456]]}}, "values": {"formation_energy_eV_per_atom": -0.311, "energy_above_hull_meV_per_atom": 37, "cohesive_energy_eV_per_atom": 3.72, "band_gap_eV": 0.0, "states_at_fermi_level_per_eV_per_atom": 0.65, "unenhanced_sommerfeld_coefficient_mJ_per_K2_per_mol_of_atoms": 1.52, "density_g_per_cm3": 6.64, "volume_Å3_per_atom": 15.44, "magnetic_order": "antiferromagnetic", "kind_of_order_is_decided_in_this_method": true, "net_moment_μB_per_formula_unit": 0.0, "dimensions_of_bonding": 3, "is_polar": false, "nearest_neighbours_Å": {"Ti–Zn": 2.76, "Pd–Zn": 2.77}, "neighbours": {"Ti1": "6 Zn (4 at 2.78 and 2 at 2.79 Å), 2 Pd at 2.79 Å and 4 Ti (2 at 2.80, 1 at 2.83 and 1 at 2.86 Å) [cuboctahedron]", "Ti2": "6 Zn at 2.76 to 2.83 Å, 2 Pd at 2.78 Å and 4 Ti (2 at 2.80, 1 at 2.83 and 1 at 2.87 Å) [anticuboctahedron]", "Pd": "4 Zn (2 at 2.77 and 2 at 2.85 Å) and 8 Ti (4 at 2.78 and 4 at 2.79 Å) [cuboctahedron]", "Zn1": "8 Ti (4 at 2.77 and 4 at 2.78 Å), 2 Zn at 2.79 Å and 2 Pd at 2.85 Å [cuboctahedron]", "Zn2": "8 Ti (2 at 2.76, 4 at 2.79 and 2 at 2.83 Å), 2 Pd at 2.77 Å and 2 Zn at 2.85 Å [anticuboctahedron]", "Zn3": "8 Ti (2 at 2.77, 4 at 2.78 and 2 at 2.80 Å) and 4 Zn (2 at 2.79 and 2 at 2.85 Å) [anticuboctahedron]"}, "lowest_mixture_of_other_formulas": [{"formula": "TiZn", "space_group": "P4/mmm", "share_of_atoms": 0.625, "formation_energy_eV_per_atom": -0.263, "structure_is_by_analogy": true}, {"formula": "Ti2Pd", "space_group": "I4/mmm", "share_of_atoms": 0.188, "formation_energy_eV_per_atom": -0.453, "structure_is_from": "the Materials Project"}, {"formula": "TiPdZn", "space_group": "P6_3/mmc", "share_of_atoms": 0.188, "formation_energy_eV_per_atom": -0.524, "structure_is_by_analogy": true}], "energy_above_that_mixture_meV_per_atom": 37}, "run_times": {"relaxation_and_ground_state": ["The learned potential PET-MAD, first guess at the structure, which DFT may not use (16 atoms): 19 s on 4 vCPUs (AMD EPYC).", "r²SCAN single point, 2 runs (16 atoms): 20 s (36 k-points, spin-polarised) and 38 s (180 k-points, light settings) on 4 vCPUs (Intel Xeon).", "r²SCAN single point, 31 runs (spin-polarised): from 15 s to 2.2 min (both of those: 32 atoms, 96 k-points, light settings) on 16 vCPUs, summing to 18 min.", "r²SCAN relaxation, 2 runs (spin-polarised, 6 steps): 26 s (32 atoms, 84 k-points) and 56 s (16 atoms, 150 k-points) on 16 vCPUs.", "r²SCAN single point, 4 runs (spin-polarised, light settings): from 6.2 min (32 atoms, 90 k-points) to 14 min (16 atoms, 180 k-points) on 16 vCPUs, summing to 41 min.", "r²SCAN single point with band energies (32 atoms, 192 k-points, bands at 111 k-points, spin-polarised): 4.0 min on 16 vCPUs (Intel Xeon).", "Together these used 17 vCPU-hours."]}}